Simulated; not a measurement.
{"material": "amorphous B₀.₉Zn₀.₁O₁.₄₅ on Si", "family": "amorphous insulators on silicon, germanium and other cubic channels", "design": {"channel": "Si", "host": "B", "guest": "Zn", "share": 0.1, "nitrogen": 0}, "what": "one cell of amorphous B₀.₉Zn₀.₁O₁.₄₅", "formula": "Zn5B48O77", "method": "Quenched from the melt with the learned potential PET-MAD, which also gave the vibrations, and relaxed with its cell in r²SCAN (our DFT code). The gap with vibrations is from one snapshot, so its difference from the gap at rest is noisy. A gap is at Γ. It passes over one filled level for every 20 anions, and up to as many empty ones that are spread over fewer than ten atoms. The optical permittivity is from r²SCAN in VASP.", "check_against_measurements": {"summary": "This method failed its check, against internal photoemission from one group on 12 channels and photoemission from seven groups on silicon. Between channels, a change in the insulator's conduction edge over the channel's valence edge was 0.68 eV off (root mean square), where 0.5 was allowed and predicting no change gives 0.70. A change of insulator was 0.69 eV off for electrons, against 0.64, and 0.87 for holes, against 0.92. Without silica, both were about twice as far off as predicting no change. Against internal photoemission, the conduction edges of insulators other than silica lay 0.5 eV too low on silicon, on average, and 0.5 eV too high on germanium. Barriers for holes were 0.7 eV too high on average, and Al₂O₃'s and HfO₂'s on silicon 0.9 to 2.3 eV too high. Nine of the alloy channels weren't compared, SiGe among them. The channel's gap, which the barrier for electrons subtracts, is unchecked, as are the density, the permittivity and the bonds.", "properties": {}}, "caveats": ["By our own rule, a cell is partly crystallised if its cations' strongest Bragg peak is over half a perfect crystal's. Glassy ones have 0.15 to 0.4 of it, and some lie between.", "The hybrid's gaps of these glasses can miss those of real films by about 2 eV either way. Silica's is 9.9 eV against a measured 8.9 (Afanas'ev and Stesmans, 2000)."], "quench_ps": 14.1, "partly_crystallised": false, "density_g_cm3": 1.826, "optical_permittivity_zz": 2.049, "gap_ev": {"r2scan": 5.39, "hse06": 6.544, "dielectric_dependent_pbe0": 9.67, "dielectric_dependent_pbe0_with_vibrations": 9.367}, "cations": {"B": {"anions_around": 3.021, "median_bond_angstrom": 1.369}, "Zn": {"anions_around": 3.8, "median_bond_angstrom": 1.97}}, "largest_force_left_ev_angstrom": 0.046, "structure_from_learned_potential": {"lattice_angstrom": [[12.398, 0.0, 0.0], [0.0, 12.398, 0.0], [0.0, 0.0, 12.398]], "sites_fractional": [["Zn", 0.5434, 0.4219, 0.7449], ["O", 0.9604, 0.0048, 0.9043], ["O", 0.3939, 0.1112, 0.0873], ["B", 0.4032, 0.4447, 0.9247], ["B", 0.2833, 0.7723, 0.2874], ["B", 0.9427, 0.9218, 0.9738], ["O", 0.7795, 0.4377, 0.3231], ["O", 0.5981, 0.5698, 0.07], ["Zn", 0.6029, 0.0728, 0.8988], ["O", 0.0787, 0.3051, 0.5654], ["O", 0.9875, 0.175, 0.4673], ["B", 0.5831, 0.2397, 0.523], ["O", 0.3692, 0.606, 0.6229], ["O", 0.2846, 0.67, 0.0745], ["B", 0.9411, 0.2676, 0.2543], ["O", 0.5018, 0.0472, 0.4472], ["O", 0.2718, 0.1731, 0.2221], ["O", 0.9505, 0.1485, 0.0294], ["B", 0.0729, 0.203, 0.529], ["O", 0.4959, 0.4795, 0.5688], ["O", 0.647, 0.1494, 0.5218], ["O", 0.2593, 0.6829, 0.3499], ["B", 0.5161, 0.339, 0.1909], ["O", 0.2435, 0.8784, 0.7596], ["Zn", 0.2695, 0.532, 0.7905], ["B", 0.9518, 0.2575, 0.0489], ["O", 0.7306, 0.0456, 0.9708], ["B", 0.1439, 0.3912, 0.5762], ["O", 0.3429, 0.5167, 0.9839], ["O", 0.8564, 0.9178, 0.0438], ["B", 0.2383, 0.3895, 0.3975], ["O", 0.6465, 0.8198, 0.3422], ["B", 0.6564, 0.864, 0.4431], ["B", 0.999, 0.619, 0.3571], ["B", 0.0969, 0.4301, 0.7731], ["B", 0.6972, 0.5105, 0.3533], ["O", 0.5229, 0.2306, 0.1654], ["B", 0.8266, 0.6999, 0.066], ["B", 0.5317, 0.9184, 0.7598], ["O", 0.0148, 0.8395, 0.9719], ["B", 0.5164, 0.2855, 0.9165], ["B", 0.0095, 0.7324, 0.9994], ["B", 0.4784, 0.18, 0.0794], ["O", 0.0156, 0.3554, 0.7798], ["B", 0.163, 0.6915, 0.291], ["O", 0.532, 0.0223, 0.7815], ["O", 0.9696, 0.183, 0.841], ["O", 0.608, 0.462, 0.4114], ["B", 0.2675, 0.8822, 0.6507], ["O", 0.9679, 0.3284, 0.9654], ["O", 0.9466, 0.3481, 0.3287], ["O", 0.6272, 0.543, 0.767], ["O", 0.3269, 0.9898, 0.2165], ["B", 0.3598, 0.4544, 0.2492], ["O", 0.3437, 0.1335, 0.3917], ["B", 0.2084, 0.7093, 0.0044], ["B", 0.2526, 0.7856, 0.8176], ["B", 0.5786, 0.4311, 0.5101], ["B", 0.7589, 0.9698, 0.0381], ["B", 0.8874, 0.4407, 0.3395], ["B", 0.2811, 0.1996, 0.3293], ["B", 0.3337, 0.5718, 0.0786], ["O", 0.8379, 0.7195, 0.1719], ["O", 0.5391, 0.7255, 0.984], ["O", 0.4002, 0.4566, 0.8161], ["B", 0.959, 0.1143, 0.3809], ["O", 0.1831, 0.7898, 0.237], ["O", 0.6439, 0.5679, 0.2568], ["O", 0.7263, 0.7043, 0.0141], ["O", 0.2066, 0.4307, 0.494], ["O", 0.9439, 0.0052, 0.3919], ["B", 0.3313, 0.0919, 0.1764], ["O", 0.4263, 0.3665, 0.2494], ["O", 0.5373, 0.917, 0.0004], ["O", 0.9145, 0.6784, 0.0026], ["O", 0.6192, 0.337, 0.5579], ["B", 0.608, 0.0545, 0.48], ["B", 0.9145, 0.7497, 0.488], ["Zn", 0.743, 0.8138, 0.228], ["O", 0.6495, 0.7191, 0.7013], ["O", 0.9417, 0.1602, 0.2823], ["O", 0.6496, 0.7888, 0.5235], ["O", 0.1045, 0.6794, 0.0177], ["B", 0.1502, 0.0212, 0.5625], ["O", 0.5603, 0.29, 0.8208], ["O", 0.5094, 0.9292, 0.1908], ["B", 0.4479, 0.5801, 0.5448], ["O", 0.2436, 0.9706, 0.5924], ["B", 0.5745, 0.9243, 0.1046], ["O", 0.6856, 0.929, 0.1213], ["O", 0.7079, 0.5669, 0.5958], ["B", 0.9844, 0.2912, 0.8623], ["O", 0.9072, 0.8578, 0.5055], ["O", 0.1405, 0.4856, 0.853], ["O", 0.082, 0.6199, 0.2841], ["B", 0.6633, 0.6077, 0.6916], ["O", 0.319, 0.7957, 0.6028], ["B", 0.9727, 0.9424, 0.4781], ["O", 0.4574, 0.3622, 0.9738], ["O", 0.4788, 0.2341, 0.4827], ["B", 0.6202, 0.7965, 0.6309], ["O", 0.596, 0.4066, 0.1634], ["O", 0.3718, 0.5353, 0.1753], ["B", 0.7651, 0.6193, 0.5183], ["O", 0.4725, 0.6467, 0.467], ["O", 0.9871, 0.7145, 0.4132], ["O", 0.0627, 0.958, 0.5394], ["O", 0.6756, 0.9704, 0.463], ["O", 0.1514, 0.1305, 0.5589], ["O", 0.2824, 0.4603, 0.3258], ["O", 0.8499, 0.6829, 0.5462], ["O", 0.939, 0.2987, 0.149], ["O", 0.5026, 0.8349, 0.8317], ["B", 0.4398, 0.1388, 0.4423], ["B", 0.3259, 0.6999, 0.6549], ["O", 0.3815, 0.8173, 0.2719], ["B", 0.5275, 0.8243, 0.9367], ["B", 0.6119, 0.5163, 0.1645], ["O", 0.736, 0.6076, 0.4117], ["B", 0.957, 0.1119, 0.9245], ["O", 0.2241, 0.2824, 0.3726], ["O", 0.938, 0.5319, 0.377], ["O", 0.2395, 0.7803, 0.9245], ["B", 0.6244, 0.6665, 0.0233], ["O", 0.5615, 0.8846, 0.6577], ["O", 0.1459, 0.4489, 0.6704], ["Zn", 0.585, 0.6745, 0.3751], ["O", 0.5253, 0.1888, 0.9775], ["B", 0.4047, 0.9129, 0.2232], ["O", 0.2798, 0.6918, 0.7591]]}, "structure_after_r2scan": {"lattice_angstrom": [[12.237, -0.173, -0.02], [-0.173, 12.225, 0.473], [-0.02, 0.473, 12.653]], "sites_fractional": [["Zn", 0.5839, 0.394, 0.7529], ["O", 0.0196, 0.0251, 0.9411], ["O", 0.4271, 0.1145, 0.1211], ["B", 0.4237, 0.4307, 0.902], ["B", 0.3271, 0.7308, 0.2569], ["B", 0.9739, 0.9436, 0.007], ["O", 0.7724, 0.4619, 0.3152], ["O", 0.5549, 0.609, 0.1126], ["Zn", 0.6559, 0.1234, 0.8857], ["O", 0.0243, 0.2865, 0.5345], ["O", 0.952, 0.1583, 0.4233], ["B", 0.585, 0.2416, 0.558], ["O", 0.3562, 0.6013, 0.605], ["O", 0.2254, 0.5875, 0.0479], ["B", 0.907, 0.2881, 0.2173], ["O", 0.5303, 0.0458, 0.48], ["O", 0.2901, 0.1474, 0.247], ["O", 0.986, 0.1844, 0.0308], ["B", 0.0232, 0.1846, 0.5013], ["O", 0.496, 0.4943, 0.5645], ["O", 0.6622, 0.1636, 0.5578], ["O", 0.3076, 0.6196, 0.2854], ["B", 0.507, 0.3565, 0.2288], ["O", 0.1845, 0.8322, 0.7432], ["Zn", 0.2988, 0.4901, 0.746], ["B", 0.9373, 0.2847, 0.0245], ["O", 0.7801, 0.0894, 0.9656], ["B", 0.0895, 0.3786, 0.5262], ["O", 0.3447, 0.4999, 0.9353], ["O", 0.8854, 0.9593, 0.0708], ["B", 0.1971, 0.349, 0.3634], ["O", 0.6675, 0.8605, 0.3695], ["B", 0.6838, 0.8869, 0.4705], ["B", 0.022, 0.6056, 0.3591], ["B", 0.0818, 0.4157, 0.714], ["B", 0.6936, 0.5206, 0.3693], ["O", 0.521, 0.2468, 0.2155], ["B", 0.7987, 0.7447, 0.1212], ["B", 0.5725, 0.9474, 0.7718], ["O", 0.0179, 0.8426, 0.0088], ["B", 0.5588, 0.2923, 0.9555], ["B", 0.978, 0.7374, 0.0312], ["B", 0.5061, 0.195, 0.125], ["O", 0.9834, 0.368, 0.7473], ["B", 0.1987, 0.6547, 0.2713], ["O", 0.5847, 0.0539, 0.7805], ["O", 0.0011, 0.1959, 0.843], ["O", 0.6283, 0.442, 0.4356], ["B", 0.2168, 0.8564, 0.6399], ["O", 0.9285, 0.3442, 0.9288], ["O", 0.9284, 0.3587, 0.2927], ["O", 0.6395, 0.5313, 0.7825], ["O", 0.3586, 0.9678, 0.2347], ["B", 0.3217, 0.413, 0.2215], ["O", 0.3639, 0.113, 0.4163], ["B", 0.1529, 0.6512, 0.9906], ["B", 0.2089, 0.7354, 0.799], ["B", 0.5776, 0.4348, 0.5282], ["B", 0.795, 0.0213, 0.0488], ["B", 0.8806, 0.451, 0.3246], ["B", 0.293, 0.1705, 0.3511], ["B", 0.3026, 0.5119, 0.0341], ["O", 0.8289, 0.7715, 0.217], ["O", 0.5144, 0.7697, 0.012], ["O", 0.4278, 0.4198, 0.7964], ["B", 0.9176, 0.1158, 0.3342], ["O", 0.2204, 0.7656, 0.2381], ["O", 0.6236, 0.5854, 0.2884], ["O", 0.6904, 0.7552, 0.0849], ["O", 0.1481, 0.4075, 0.4354], ["O", 0.9007, 0.0006, 0.3354], ["B", 0.3589, 0.0772, 0.2025], ["O", 0.4122, 0.3814, 0.2796], ["O", 0.5808, 0.9558, 0.0026], ["O", 0.8709, 0.7103, 0.0484], ["O", 0.6032, 0.3419, 0.6012], ["B", 0.6356, 0.0656, 0.5151], ["B", 0.9297, 0.731, 0.4664], ["Zn", 0.7787, 0.902, 0.2623], ["O", 0.6572, 0.7179, 0.7219], ["O", 0.8946, 0.1755, 0.243], ["O", 0.6722, 0.8021, 0.5476], ["O", 0.051, 0.6546, 0.0316], ["B", 0.107, 0.0037, 0.5317], ["O", 0.611, 0.2783, 0.8643], ["O", 0.5426, 0.9293, 0.1888], ["B", 0.4491, 0.5942, 0.5367], ["O", 0.1858, 0.9501, 0.5877], ["B", 0.6096, 0.959, 0.1068], ["O", 0.7141, 0.9957, 0.132], ["O", 0.7153, 0.5752, 0.6138], ["B", 0.9718, 0.3043, 0.8395], ["O", 0.8951, 0.8364, 0.4405], ["O", 0.162, 0.4338, 0.7823], ["O", 0.1056, 0.5979, 0.2894], ["B", 0.6725, 0.6066, 0.7091], ["O", 0.2828, 0.7856, 0.5905], ["B", 0.9518, 0.9305, 0.4125], ["O", 0.4887, 0.3744, 0.9738], ["O", 0.4848, 0.2276, 0.5104], ["B", 0.6445, 0.8066, 0.6533], ["O", 0.5809, 0.4321, 0.1913], ["O", 0.3376, 0.4462, 0.1175], ["B", 0.7739, 0.6197, 0.5307], ["O", 0.4797, 0.6745, 0.4688], ["O", 0.0193, 0.6976, 0.4155], ["O", 0.0501, 0.9526, 0.4549], ["O", 0.7129, 0.9923, 0.4962], ["O", 0.0897, 0.1091, 0.5517], ["O", 0.2213, 0.3988, 0.2656], ["O", 0.8741, 0.6695, 0.5432], ["O", 0.9017, 0.3276, 0.1139], ["O", 0.525, 0.8715, 0.8478], ["B", 0.4578, 0.1292, 0.4695], ["B", 0.3039, 0.687, 0.6413], ["O", 0.4241, 0.7863, 0.2483], ["B", 0.5391, 0.8659, 0.9532], ["B", 0.5863, 0.5434, 0.1979], ["O", 0.7355, 0.6124, 0.4287], ["B", 0.0, 0.1345, 0.938], ["O", 0.223, 0.2418, 0.391], ["O", 0.943, 0.5273, 0.3738], ["O", 0.179, 0.7126, 0.899], ["B", 0.5894, 0.7104, 0.0716], ["O", 0.6048, 0.9035, 0.6794], ["O", 0.0981, 0.4459, 0.6058], ["Zn", 0.6021, 0.7111, 0.3826], ["O", 0.5722, 0.2126, 0.0377], ["B", 0.4402, 0.8968, 0.221], ["O", 0.2666, 0.6608, 0.7444]]}, "run_times": ["r²SCAN and HSE06 on the channel's crystal in our DFT code (8 atoms): 26 s on 16 vCPUs (Intel Xeon).", "melt, quench and vibrations of the glass with PET-MAD, 6 runs (130 atoms): 3,396 to 3,554 s each on 4 vCPUs (AMD EPYC).", "r²SCAN relaxation of the glass in our DFT code, 6 runs (130 atoms): 286 to 789 s each on 16 vCPUs (AMD EPYC).", "levels of the glass in our DFT code, once with HSE06 and twice with dielectric-dependent PBE0, 6 runs (130 atoms): 367 to 779 s each on 16 vCPUs (AMD EPYC, Intel Xeon).", "melt and quench of the insulator on the channel with PET-MAD, 10 runs (251 atoms): 706 to 3,174 s each on 16 vCPUs (AMD EPYC, Intel Xeon).", "r²SCAN relaxation of the stack in our DFT code, 10 runs (251 atoms): 131 to 275 s each on 16 vCPUs (AMD EPYC, Intel Xeon)."]}